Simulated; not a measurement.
{"formula": "K2NaVBr6", "space_group": "Fm-3m", "property": "refractive index and optical absorption", "method": {"name": "r²SCAN+U+rVV10 by independent particles, moved to HSE06's gap, without excitons, local fields, phonons or spin–orbit coupling", "program": "dft", "known_error": "We have no test on magnets, and in our tests on 54 other crystals with direct gaps over 1.2 eV, it missed the refractive index measured below the gap by 3% on average."}, "notes": ["In a magnet one shift for all transitions is crude, and those within an ion's own shell, which colour many such crystals, are missing. Its magnetic order, with its orbitals, has less symmetry than the given structure, and so adds to any difference between polarisations. Domains, or warmth, would average that part out.", "The onsets share the error of HSE06's gap. In our tests on 44 magnetic insulators of 3d metals, HSE06 missed the measured gap, mostly an edge of absorption, by 0.7 eV on average, and was usually too wide.", "The remaining notes are on the crystal's structure and ground state.", "In our tests on five chlorides and bromides, the gap in r²SCAN with a U was up to 1.5 eV too narrow.", "r²SCAN+U+rVV10 can choose the wrong magnetic order, or give one to a crystal that really has none."], "caution": "Some of these results are doubtful; see the notes after them.", "structure": {"cell": {"a": 10.654}, "sites": [["K", "8c", 0.25, 0.25, 0.25], ["Na", "4a", 0, 0, 0], ["V", "4b", 0.5, 0.5, 0.5], ["Br", "24e", 0.2622, 0, 0]], "relaxed_in": "r²SCAN+U+rVV10 (U = 1 eV on V)", "starting_structure": "a calculated one from the Alexandria database"}, "values": {"refractive_index_at_long_wavelengths": 1.82, "electronic_permittivity": 3.31, "refractive_index_at_589_nm": 1.89, "abbe_number": null, "onset_of_direct_absorption_at_1_per_μm_eV": 2.65, "onset_above_band_gap_eV": 0.03, "onset_of_direct_absorption_at_10_per_μm_eV": 3.22, "direct_absorption_at_589_nm_per_μm": 0, "efficiency_of_an_ideal_solar_cell_0.5_μm_thick_by_direct_absorption_percent": 7.8}, "ground_state": {"method": "r²SCAN+U+rVV10", "program": "dft", "energy_above_hull_meV_per_atom": 36, "magnetic_order": "antiferromagnetic", "kind_of_order_is_decided_in_this_method": false}, "notes_on_the_results": {"notes": ["Every transition is moved up by 1.06 eV, which makes the least direct gap 2.61 eV, as in HSE06. That is also its band gap.", "The transition across r²SCAN+U+rVV10's least direct gap is forbidden or nearly so: its Kane energy 2|p|²/m is under 0.01 eV. No transition at that point up to 3.0 eV higher has a mean Kane energy of 1 eV.", "Some polarisation reaches 1 per μm at 2.63 eV, but from 2.81 to 2.97 eV none does, and only at 3.05 eV do they all. In between, the strongest absorption falls back to 0.52 per μm, at 2.84 eV.", "Up to 10 eV, the mean ε₂, smoothed by 0.1 eV, has 6 peaks, of which the lowest in energy and the most prominent are 1.1 at 3.3 eV, 2.2 at 4.8 eV, 2.7 at 6.4 eV and 4.9 at 9.3 eV.", "The mean index rises by 0.0893 from 656 to 486 nm, for an Abbe number of 10.0, which doesn't count, since the crystal absorbs at or near those wavelengths.", "Sunlight (AM1.5G) offers 4.9 mA/cm² above the band gap of 2.61 eV, of which a film 500 nm thick on a mirror, with no reflection at its front, absorbs 3.7. With only the radiative loss of a perfect absorber with that gap, a film's efficiency would be 7.8%.", "The order of its spins splits polarisations that the given structure makes alike, so the spread of the onsets is unsure, and the birefringence may owe something to that order.", "A weaker band lies below the main absorption, and the onset at 1 per μm may be either's.", "The remaining notes are on the crystal's structure and ground state.", "The magnetic order is undecided, since the lowest states are too close to rank with confidence. The spins lie 7.5 Å or more apart and hardly couple, so they would be paramagnetic at all but the lowest temperatures.", "The gap depends on the order: in r²SCAN+U+rVV10 and on the same k-points, another state, with a net moment of 2.0 μB per formula unit, has a gap that is 0.16 eV narrower."]}, "run_times": {"this_property": ["HSE06 single point with band energies (20 atoms, 15 k-points, bands at 6 k-points, spin-polarised): 84 s on 16 vCPUs (Intel Xeon).", "r²SCAN+U+rVV10 single point with independent-particle optics (20 atoms, 64 k-points, 198 bands, k·p interpolation between the k-points, spin-polarised): 2.5 min on 16 vCPUs (Intel Xeon).", "r²SCAN+U+rVV10 single point with independent-particle optics (20 atoms, 64 k-points, 1 k-point for the optics, 48 empty bands, spin-polarised): 61 s on 16 vCPUs (Intel Xeon).", "Together these used 78 vCPU-minutes."]}}